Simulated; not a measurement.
{"formula": "FrKAt2", "space_group": "R-3m", "property": "effective masses", "method": {"name": "r²SCAN+rVV10 without spin–orbit coupling or phonons, as the bare bands' conductivity masses, averaged over each edge's carriers at 300 K", "program": "The DFT code and BoltzTraP2 26.3.1", "known_error": "Without spin–orbit coupling, masses in compounds of Tl, Pb, Bi, Po or At can be far off, and in our tests on two lead chalcogenides were about four times the measured ones or more."}, "notes": ["A carrier's mass is the harmonic mean over directions.", "The distance to the next band is the least at one k-point, among the states within 0.1 eV of the edge.", "Spin–orbit coupling on its heavy atoms can change the masses markedly.", "The remaining notes are on the crystal's structure and ground state.", "Nearly all the compounds of At and Fr from which the hull is built are copies of like elements' compounds, so a missing competing phase is likelier than usual.", "Spin–orbit coupling, left out unless a result names it, is strong in At. In our r²SCAN tests it raised four astatides' formation energies by 0.2 eV per At atom, lowered KAtF₄'s by as much, and narrowed the astatides' gaps by up to 0.9 eV.", "The gap in r²SCAN+rVV10 is typically 20 to 30% too narrow, by our tests.", "With spin–orbit coupling a gap in r²SCAN+rVV10 is usually too narrow, so it needn't be nearer the real one than the gap without."], "values": {"electron_mass_mₑ": 0.28, "electron_masses_by_direction_mₑ": {"in the ab plane": 0.28, "along c": 0.27}, "electron_density_of_states_mass_mₑ": 0.27, "effective_density_of_conduction_states_at_300_K_per_cm3": 3.6e+18, "conduction_bottom_at": "Γ", "distance_to_the_next_conduction_band_eV": 1.91, "hole_mass_mₑ": 2.3, "hole_masses_by_direction_mₑ": {"in the ab plane": 2.3, "along c": 2.2}, "hole_density_of_states_mass_mₑ": 3.0, "effective_density_of_valence_states_at_300_K_per_cm3": 1.3e+20, "valence_top_at": "Γ", "distance_to_the_next_valence_band_eV": 0.0}, "structure": {"cell": {"a": 5.302, "c": 26.71}, "sites": [["Fr", "3a", 0, 0, 0], ["K", "3b", 0, 0, 0.5], ["At", "6c", 0, 0, 0.2396]], "relaxed_in": "r²SCAN+rVV10", "starting_structure": "a guess, made by putting other elements into another crystal's structure, with its cell estimated from like compounds, by learned potentials and a fit to DFT's volumes"}, "ground_state": {"method": "r²SCAN+rVV10", "program": "dft", "energy_above_hull_meV_per_atom": 37, "magnetic_order": "none"}, "run_times": {"this_property": ["r²SCAN+rVV10 single point with band energies, 3 runs (4 atoms, 49 k-points): from 14 s (bands at 38 k-points) to 35 s (bands at 140 k-points) on 4 vCPUs (Intel Xeon), summing to 65 s.", "r²SCAN+rVV10 single point with band energies, 3 runs (4 atoms, 49 k-points): from 14 s (bands at 193 k-points) to 21 s (bands at 320 k-points) on 16 vCPUs (Intel Xeon), summing to 54 s.", "BoltzTraP2, band interpolation and Boltzmann transport (4 atoms, 6 bands, 386 irreducible k-points): 11 s on 4 vCPUs (AMD EPYC).", "Together these used 19 vCPU-minutes."]}}